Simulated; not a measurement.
{"formula": "Cm2SeF4", "space_group": "R-3m", "property": "relaxed structure and formation energy", "method": {"name": "r²SCAN", "program": "dft", "known_error": "On compounds of Pa to Cm in our tests, with or without rVV10, it missed over 50 measured formation enthalpies by 0.07 to 0.08 eV per atom and 147 volumes by 2.2% on average."}, "notes": ["DFT took every step of the relaxation. No distortion of lower symmetry was looked for, except any that an order of spins or orbitals brings, so the crystal may be unstable against one.", "The values with spin–orbit coupling rest on a further run, with no atom moved and the spins started along c. All the others leave it out. With Pa to Cm we haven't tested the coupling's effect on the formation energy against measurement, and it can differ much between functionals and between programs.", "The hull is built from a list of measured and predicted phases of these elements, in the same method. Most of those were relaxed by a learned potential and then loosely by DFT, which in a few left the potential's cell as it was.", "In our tests the cohesive energies of Th to Cm missed by up to 1 eV per atom.", "The density takes Cm's mass number as 247.", "A label such as F1 counts that element's sites, in the structure's order.", "Our list of phases has no other structure of this formula, so none was compared.", "Nearly all the compounds of Cm from which the hull is built are copies of like elements' compounds, so a missing competing phase is likelier than usual.", "Curium has no stable isotope, so this crystal is radioactive.", "Its gap is called direct or indirect in the zone of the magnetic cell, which is twice as large as the crystal's primitive cell and folds its bands.", "The gap of a halide in r²SCAN is typically 25 to 35% too narrow, by our tests.", "With spin–orbit coupling a gap in r²SCAN is usually too narrow, so it needn't be nearer the real one than the gap without.", "r²SCAN can choose the wrong magnetic order, or give one to a crystal that really has none."], "values": {"formation_energy_eV_per_atom": -3.759, "energy_above_hull_meV_per_atom": 0, "cohesive_energy_eV_per_atom": 5.7, "band_gap_eV": 3.03, "gap_is_direct": false, "least_direct_gap_eV": 3.15, "density_g_per_cm3": 9.83, "volume_Å3_per_atom": 15.67, "magnetic_order": "antiferromagnetic", "kind_of_order_is_decided_in_this_method": true, "net_moment_μB_per_formula_unit": 0.0, "formation_energy_with_spin_orbit_eV_per_atom": -3.728, "band_gap_with_spin_orbit_eV": 2.67, "dimensions_of_bonding": 3, "is_polar": false, "nearest_neighbours_Å": {"Cm–F": 2.36, "Cm–Se": 3.12}, "neighbours": {"Cm": "7 F (1 at 2.36, 3 at 2.37 and 3 at 2.62 Å) and 3 Se at 3.12 Å", "Se": "6 Cm at 3.12 Å", "F1": "4 Cm (1 at 2.36 and 3 at 2.62 Å)", "F2": "3 Cm at 2.37 Å"}, "lowest_mixture_of_other_formulas": [{"formula": "CmF3", "space_group": "Pnma", "share_of_atoms": 0.571, "formation_energy_eV_per_atom": -4.27, "structure_is_by_analogy": true}, {"formula": "CmSeF", "space_group": "P4/nmm", "share_of_atoms": 0.429, "formation_energy_eV_per_atom": -3.061, "structure_is_by_analogy": true}], "energy_above_that_mixture_meV_per_atom": -7}, "structure": {"cell": {"a": 4.089, "c": 22.729}, "sites": [["Cm", "6c", 0, 0, 0.2434], ["Se", "3a", 0, 0, 0], ["F", "6c", 0, 0, 0.1397], ["F", "6c", 0, 0, 0.4317]], "relaxed_in": "r²SCAN", "before_relaxation": {"source": "a calculated one, made by putting other elements into a structure from the Materials Project or the Crystallography Open Database, with its cell estimated from like compounds, by learned potentials and a fit to DFT's volumes", "space_group": "R-3m", "cell": {"a": 4.066, "c": 22.789}, "sites": [["Cm", "6c", 0, 0, 0.2429], ["Se", "3a", 0, 0, 0], ["F", "6c", 0, 0, 0.1396], ["F", "6c", 0, 0, 0.4302]]}}, "notes_on_the_results": {"notes": ["Through its 3 Se and 7 F, Cm shares faces with 6 Cm, edges with 6 Cm, and corners with 3 Cm.", "The formation energy is relative to antiferromagnetic distorted double hcp Cm, trigonal Se and F₂ molecules.", "The relaxed crystal is itself among the listed phases, one built by analogy with a form of Ce₂SeF₄."]}, "run_times": {"relaxation_and_ground_state": ["r²SCAN single point, 13 runs (spin-polarised): from 6 s (14 atoms, 49 k-points, light settings) to 50 s (7 atoms, 392 k-points) on 4 vCPUs, summing to 3.6 min.", "r²SCAN relaxation (7 atoms, 100 k-points, spin-polarised, 8 steps): 36 s on 4 vCPUs (AMD EPYC).", "r²SCAN single point with band energies, 2 runs (14 atoms, 196 k-points, spin-polarised): 22 s (bands at 18 k-points) and 43 s (bands at 42 k-points) on 16 vCPUs (Intel Xeon).", "r²SCAN single point with band energies (14 atoms, 25 k-points, bands at 10 k-points, spin-polarised): 37 s on 4 vCPUs (Intel Xeon).", "r²SCAN+SOC single point with band energies, 2 runs (14 atoms, 25 k-points): 64 s (bands at 10 k-points) and 4.8 min (with a search for the band edges over many further k-points) on 16 vCPUs (Intel Xeon).", "Together these used 2.2 vCPU-hours."]}}